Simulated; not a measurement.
{"step": "HCOOH* → HCOO* + H*", "covered_by": "(Cp)*, 3 in the cell, or 1.9 a nm²", "abbreviations": {"Cp": "cyclopentadienyl, C5H5"}, "face": "Rh(111)", "about": "Part of a network of reactions for the thermal atomic layer deposition of Rh on itself. The slab was cut from the crystal at rev-vdW-DF2's lattice (a = 3.811 Å), and is 6.6 Å thick, with its lowest 50% of atoms held. In rev-vdW-DF2's tests of this slab with Cl, CO and an adatom, a finer k-mesh than the energies' moved an energy of adsorption by up to 0.01 eV (0.6%), a wider cell (where the site was the same) by 0.04 eV (2.1%), and more held layers by 0.06 eV (3.0%), where the percentages are of those energies' mean size. The clean slab has no moment in rev-vdW-DF2, but r²SCAN+rVV10 has a magnetic state that is 3 meV an atom lower, which isn't used.", "method": "Plane-wave PAW DFT in our DFT code. rev-vdW-DF2 made the structures and vibrations, from starts that learned potentials proposed, and r²SCAN+rVV10, optB88-vdW and RPBE are single points on those structures. optB88-vdW is close kin to rev-vdW-DF2, so their agreement shows little. RPBE has no dispersion, so it binds large fragments too weakly, to the slab and to each other. A star marks what is adsorbed. Energies are electronic, with no zero-point energy unless they say so. PET-MAD ran with D3 dispersion. The slab is Rh100, with its lowest 50 atoms held, in a cell of 1.57 nm² by 25 Å, with a dipole correction. Its k-mesh is 2×2 shifted for structures and 3×3 for energies, which are extrapolated from a Gaussian smearing of 0.2 eV. Each energy had a search for lower electronic states. rev-vdW-DF2's also tested for a magnet, and the other methods have spin only where it found one. In a bond or a structure the slab's atoms are marked (s) and the layer's (l), and z is from the slab's highest atom under the layer alone. Atoms count as bonded within 1.22 times the sum of their covalent radii plus 0.1 Å, and hollows of different stacking aren't told apart. Wavenumbers are with the slab held still, so by the reduced mass the stretch of a bond to one of its atoms is too low, by up to about half where that atom is much the lighter. The layer is held still too, so the stretch of a heavy atom's bond to one of its light atoms can be several times too low. The layer's copies are spectators, and whatever the equation names is added to them. Every structure has that same count, which stay whole on the slab but are arranged anew, and its energy is taken against the layer alone, as its own search arranged it, which needn't be the lowest way. What is added can squeeze the spectators into the rest of a small cell, which can cost more than on a wide face at this coverage. Only a metal atom that is added, bare or in a complex, may bond to spectators, and not if one of its ligands is their like. Any other bond to one counts as another species, and so as another step. Whether such a layer would form, or last at a process's temperature, isn't tested here. Each reactant and product is at its lowest found, in a cell of its own with the whole layer.", "the_layer_alone_in_rev-vdW-DF2": {"copies_by_their_bonds": {"C to 1 Rh (×5)": 3}}, "search": "The learned potential PET-MAD began 18 scans and 40 guesses with the bonds half made, tried tops in 64 further arrangements of the spectators, and refined the lowest. DFT tried 3 of its lowest paths, and a lower one may exist. Moves between sites, of the spectators too, are taken to be faster than the step.", "known_errors": ["Against 15 barriers of small molecules on Ru, Rh, Ir and NiAl, derived from measurements (three are those of functionals that match molecular beams, one of them RPBE), the mean absolute error was 0.41 eV (46% of the mean size) in rev-vdW-DF2, 0.50 (55%) in r²SCAN+rVV10, 0.35 (39%) in optB88-vdW and 0.16 (18%) in RPBE. On average rev-vdW-DF2 put the 7 from the gas 0.56 eV (77%) too low, the 5 splittings on the surface 0.29 eV (31%) too low and the 3 recombinations 0.28 eV (22%) too high. In rev-vdW-DF2, 29 differences between them of over 0.2 eV (0.87 on average) were 58% off, and 86% had the right sign. So rev-vdW-DF2 missed our pass mark (0.2 eV and 25%, with differences under 50% off and 85% right in sign). RPBE met it. Trends between faces are barely tested. No measured case had a halogen, a precursor or a large ligand, or was on Mo or a silicide.", "That check is of clean faces. Among spectators only two values were checked, water's binding among O on Ru and CO's barrier to burning among O on Rh (with 0.44 of a layer, against the measured 0.5), and the mean absolute error was 0.18 eV (20% of the mean size) in rev-vdW-DF2, 0.33 (37%) in r²SCAN+rVV10, 0.18 (21%) in optB88-vdW and 0.27 (30%) in RPBE. These are too few for a pass.", "A lower arrangement may exist. A fragment that is no step's reactant has seldom had such a start.", "Of 161 random states and tops on covered faces, a search twice as long from another seed found one lower by over 0.1 eV for 29 (18%), by 1.12 eV at most, and only a higher one for 25. It found one for 1 of the 2 that had none.", "In 14 random cases with no spin in the narrower cells, VASP's r²SCAN+rVV10 gave the saddles' heights over their two ends within 0.008 eV of this program's on average (1.0% of their mean size), and 0.04 eV at worst."], "outcome": "The top is a saddle that was converged on DFT's forces, with a negative curvature along its mode. DFT relaxations from its two sides gave the structures before and after it. Those could stop at 0.05 eV/Å, so either may be a shelf and no true minimum.", "top_above_the_reactants_eV": {"covered": {"rev-vdW-DF2": 0.2, "r²SCAN+rVV10": 0.2, "optB88-vdW": 0.22, "RPBE": 0.27, "range": "0.07 eV, 31% of their mean size (0.02 eV without RPBE)"}, "clean": {"rev-vdW-DF2": 0.4, "r²SCAN+rVV10": 0.4, "optB88-vdW": 0.41, "RPBE": 0.46}}, "top_above_the_free_molecule_eV": {"covered": {"rev-vdW-DF2": -0.46, "r²SCAN+rVV10": -0.64, "optB88-vdW": -0.51, "RPBE": 0.35, "range": "0.99 eV, 202% of their mean size (0.18 eV without RPBE)", "signs": "differ, but only by RPBE's"}, "clean": {"rev-vdW-DF2": -0.34, "r²SCAN+rVV10": -0.53, "optB88-vdW": -0.36, "RPBE": 0.38}}, "top_above_the_products_eV": {"covered": {"rev-vdW-DF2": 0.98, "r²SCAN+rVV10": 1.17, "optB88-vdW": 0.99, "RPBE": 0.85, "range": "0.32 eV, 32% of their mean size (0.19 eV without RPBE)"}, "clean": {"rev-vdW-DF2": 1.02, "r²SCAN+rVV10": 1.19, "optB88-vdW": 1.02, "RPBE": 0.88}}, "reaction_energy_eV": {"covered": {"rev-vdW-DF2": -0.78, "r²SCAN+rVV10": -0.97, "optB88-vdW": -0.77, "RPBE": -0.57, "range": "0.40 eV, 52% of their mean size (0.20 eV without RPBE)", "signs": "agree"}, "clean": {"rev-vdW-DF2": -0.62, "r²SCAN+rVV10": -0.79, "optB88-vdW": -0.61, "RPBE": -0.42}}, "rise_of_the_top_from_the_clean_face_eV": {"rev-vdW-DF2": -0.12, "r²SCAN+rVV10": -0.1, "optB88-vdW": -0.14, "RPBE": -0.03, "range": "0.11 eV, of values near zero (0.04 eV without RPBE)", "signs": "too near zero to tell"}, "rates": {"about": "By transition-state theory, at kT/h over the highest in free energy of the top and the two sides, with no tunnelling, diffusion or count of equivalent paths. Where two fragments meet, a constant is per site, and is to be multiplied by both coverages. The adsorbate's atoms vibrate harmonically on a rigid slab, with imaginary modes and those under 50 cm⁻¹ raised to that, which understates the entropy of what is loosely bound. They leave out the layer's own vibrations and the entropy of its arrangements.", "°C": [200, 300, 400], "forward": {"rev-vdW-DF2_zero_point_change_to_the_top_eV": -0.18, "rev-vdW-DF2_prefactor_over_the_top_at_300_°C_per_s": "5.1e+12", "log10_rate_constant_per_s": {"rev-vdW-DF2": [12.4, 12.5, 12.6], "r²SCAN+rVV10": [12.4, 12.5, 12.6], "optB88-vdW": [12.3, 12.4, 12.5], "RPBE": [11.6, 11.9, 12.1], "range": [0.8, 0.6, 0.5], "range_without_RPBE": [0.1, 0.1, 0.1]}}, "backward": {"rev-vdW-DF2_zero_point_change_to_the_top_eV": -0.09, "rev-vdW-DF2_prefactor_over_the_top_at_300_°C_per_s": "3.0e+13", "log10_rate_constant_per_s": {"rev-vdW-DF2": [3.9, 5.6, 6.9], "r²SCAN+rVV10": [1.9, 4.0, 5.5], "optB88-vdW": [3.8, 5.6, 6.8], "RPBE": [5.3, 6.8, 7.9], "range": [3.4, 2.8, 2.4], "range_without_RPBE": [2.0, 1.6, 1.4]}}, "from_the_gas": {"about": "Of an ideal gas that is trapped at every collision, and then either leaves or takes this step, on 15 sites a nm². It assumes a free way to where the path begins, which may be a ready hole in the layer, so the real chance may be orders of magnitude lower.", "collisions_per_site_and_s_at_10_Pa": [12000.0, 11000.0, 10000.0], "log10_chance_per_collision_if_the_way_in_is_free": {"rev-vdW-DF2": [0.0, 0.0, 0.0], "r²SCAN+rVV10": [0.0, 0.0, 0.0], "optB88-vdW": [0.0, 0.0, 0.0], "RPBE": [-5.9, -5.4, -5.0], "range": [5.9, 5.4, 5.0], "range_without_RPBE": [0.0, 0.0, 0.0]}}}, "in_rev-vdW-DF2": {"apart": {"HCOOH*": "O to 1 Rh", "H*": "H to 3 Rh", "HCOO*": "O to 1 Rh (×2)"}, "along_the_path": {"before": {"eV_against_the_top_on_the_structures_mesh": -0.2, "parting_O4–H5_Å": 1.04, "bonded": "O to 1 Rh"}, "top": {"eV_against_the_top_on_the_structures_mesh": 0.0, "parting_O4–H5_Å": 1.4, "bonded": "O to 1 Rh; H to 2 Rh"}, "after": {"eV_against_the_top_on_the_structures_mesh": -0.57, "parting_O4–H5_Å": 2.29, "bonded": "O to 1 Rh (×2); H to 3 Rh"}}, "at_the_top": {"bonds_to_the_slab_Å": {"O1–Rh(s)": [2.13], "H5–Rh(s)": [1.9, 1.94]}, "own_bonds_Å": {"O1–C2": 1.26, "C2–H3": 1.11, "C2–O4": 1.27}, "bader_charge_e": -0.38, "bader_charges_e": {"O1": -1.11, "C2": 1.58, "H3": 0.05, "O4": -1.09, "H5": 0.18}, "work_function_eV": {"the_layer_alone": 4.02, "with_it": 3.99}, "wavenumbers_cm-1": "875i 70 92 114 234 284 295 487 652 836 965 1290 1326 1548 2880", "to_the_nearest_spectators_Å": ["O1–H(l) 2.33", "O4–H(l) 2.74", "C2–H(l) 3.03"], "structure_Å": "O1 0.00 0.00 2.07; C2 -0.84 0.51 2.86; H3 -0.62 0.39 3.94; O4 -1.90 1.15 2.58; H5 -2.06 1.21 1.19; Rh(s) -0.06 0.07 -0.06; Rh(s) -2.78 0.10 -0.17; Rh(s) -1.40 2.42 -0.17; H(l) 2.30 -0.18 2.44; H(l) -3.41 3.42 2.36; H(l) -2.98 -1.59 2.43"}}, "notes": ["Some of the clean face's values are from a cell of another width."], "doubts": ["The barrier to getting through the layer from the gas has no estimate here, and may be what limits this step.", "Some of these results are doubtful; see the notes after them."], "notes_on_the_results": {"doubts": ["In rev-vdW-DF2 1 of 4 starts of HCOOH* didn't stay as they were. The lowest of those became COOH* + H*, 0.52 eV below the given state, which may be short-lived.", "In rev-vdW-DF2 1 of 5 starts of HCOOH* on the clean face didn't stay as they were. The lowest of those became COOH* + H*, 0.43 eV below the given state, which may be short-lived."]}, "run_times": ["a search for a fragment's layers with the learned potential PET-MAD (160 atoms): 1,438 s on 16 vCPUs (AMD EPYC).", "anneals by molecular dynamics, and relaxations with a learned potential, and not DFT (130 atoms): 100 s on one shared H100.", "relaxations with a learned potential, and not DFT (130 atoms): 1 s on one shared H100.", "rev-vdW-DF2 relaxation of a slab in our DFT code, 4 runs (130 atoms): 118 to 147 s each on 16 vCPUs (AMD EPYC).", "rev-vdW-DF2 single point on a slab in our DFT code, with a search for lower electronic states, 3 runs (130 to 135 atoms): 117 to 1,427 s each on 16 vCPUs (AMD EPYC).", "a search for a fragment's poses with the learned potential PET-MAD (105 atoms): 525 s on 16 vCPUs (AMD EPYC).", "a search for a step's saddles with the learned potential PET-MAD, 2 runs (105 to 135 atoms): 1,208 to 2,104 s each on 16 vCPUs (AMD EPYC).", "a search for a fragment's poses among spectators with the learned potential PET-MAD (135 atoms): 413 s on 16 vCPUs (AMD EPYC).", "rev-vdW-DF2 search for a saddle and its ends in our DFT code, with the learned potential PET-MAD choosing the steps (135 atoms): 2,138 s on 16 vCPUs (AMD EPYC).", "r²SCAN+rVV10 single point on a slab in our DFT code, with a search for lower electronic states, 2 runs (130 to 135 atoms): 287 to 436 s each on 16 vCPUs (AMD EPYC).", "optB88-vdW single point on a slab in our DFT code, with a search for lower electronic states, 2 runs (130 to 135 atoms): 89 to 201 s each on 16 vCPUs (AMD EPYC).", "RPBE single point on a slab in our DFT code, with a search for lower electronic states, 2 runs (130 to 135 atoms): 79 to 144 s each on 16 vCPUs (AMD EPYC).", "rev-vdW-DF2 force constants of an adsorbate by finite differences in our DFT code (135 atoms): 1,498 s on 16 vCPUs (AMD EPYC)."]}